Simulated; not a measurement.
{"formula": "RuIn2", "space_group": "P4/mmm", "property": "orbital make-up of the electronic states", "method": {"name": "r²SCAN, with Löwdin's projections of the states", "program": "our DFT code", "known_error": "In our tests on 61 crystals, our DFT code and VASP agreed within 0.05 eV on a centre and 1 point on a share nine times in ten, but another choice of orbitals often changes a share by 10 to 60% of itself, and typically moves a centre by 0.1 eV, or by 0.3 for an early metal's d and 0.7 for a metal's p."}, "notes": ["Our DFT code projects the states on free atoms' orbitals, made orthogonal by Löwdin's method, and our own script averages over energy, so counts and shares are approximate.", "A shell's centre is the mean energy of the middle 80% of its filled states, over all its element's atoms, and its marks are the means around their 10% and 90% points. Its count includes its share of the bonds, so a formally empty shell has one too.", "Energies are from the Fermi level, and states are counted down to −12 eV, or −17 for In 5s and In 5p. A shell may have gaps between its marks, so its centre is a mean and needn't be a level. Weight in a distant band can pull a mark far out, and the centre too.", "Densities of states are of both spins, and are converged to about 5%, except beside narrow peaks and in dips. Those at the Fermi level are averaged over about 0.1 eV, so beside a steep edge they take in its tail.", "The rest of the states lies in shells that aren't named, such as most elements' outer s, or in no orbital, as between the atoms. Most metals' empty p shells aren't projected on, so their neighbours' counts and shares take in part of that weight.", "These states are calculated without spin–orbit coupling, which would split In 5p."], "structure": {"cell": {"a": 4.554, "c": 3.045}, "sites": [["Ru", "1a", 0, 0, 0], ["In", "2e", 0, 0.5, 0.5]], "relaxed_in": "r²SCAN", "starting_structure": "a calculated one from the Alexandria database"}, "values": {"filled_shells": {"Ru 4d": {"electrons_per_atom": 7.6, "centre_eV": -2.1, "lower_mark_eV": -4.2, "upper_mark_eV": -0.6}, "In 5s": {"electrons_per_atom": 1.0, "centre_eV": -6.22, "lower_mark_eV": -8.6, "upper_mark_eV": -3.6}, "In 5p": {"electrons_per_atom": 1.9, "centre_eV": -3.58, "lower_mark_eV": -7.4, "upper_mark_eV": -1.2}}, "states_at_the_fermi_level_per_eV_per_atom": 0.42, "mean_states_per_eV_per_atom_in_ranges_from_the_fermi_level": {"−1.5 to 0 eV": 0.64, "−0.3 to 0 eV": 0.45, "0 to 0.3 eV": 0.41, "0 to 1.5 eV": 0.48}, "shares_at_the_fermi_level_percent": {"Ru 4d": 60, "In 5p": 33, "In 5s": 2, "the rest": 4}, "states_at_the_fermi_level_per_eV_per_atom_of_its_element": {"Ru 4d": 0.76, "In 5s": 0.015, "In 5p": 0.21}}, "ground_state": {"method": "r²SCAN", "program": "our DFT code", "energy_above_hull_meV_per_atom": 48, "magnetic_order": "none"}, "notes_on_the_results": {"notes": ["Within 1.5 eV of the Fermi level the density of states, per eV and atom and averaged over about 0.1 eV, is highest (1.07) at the lower end of that range. Within 1.5 eV of the Fermi level it is lowest (0.40) at +0.30 eV."]}, "run_times": {"this_property": ["Our DFT code, r²SCAN single point with density of states (3 atoms, 768 k-points, 4,950-point k-mesh for the density of states): 12 s on 4 vCPUs (AMD EPYC)."]}}